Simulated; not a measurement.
{"formula": "La2Ni2Ga", "space_group": "P4/mbm", "property": "Bader charges", "method": {"name": "r²SCAN, with Bader's analysis of the density", "program": "our DFT code", "known_error": "In our tests on over 100 crystals, our DFT code's and VASP's mean charges of an element differed by 0.01 e in the median, and by about 0.3 e at most, in perchlorates, where our DFT code's match a calculation with all the electrons."}, "notes": ["A Bader charge is not an oxidation state: in a salt it's usually smaller, and in an alloy it also counts how the atoms share the space.", "Our own script averages the atoms' charges, and gives any maximum of the density on a bond between two like atoms of a non-metal or metalloid to those atoms.", "Electrons between the atoms, as in an electride, count as an atom's unless the density has a maximum there."], "caution": "The crystal's structure or ground state is in some doubt; see the notes after the results.", "structure": {"cell": {"a": 7.378, "c": 3.886}, "sites": [["La", "4g", 0.1848, 0.6848, 0], ["Ni", "4h", 0.3822, 0.8822, 0.5], ["Ga", "2b", 0, 0, 0.5]], "relaxed_in": "r²SCAN", "starting_structure": "a calculated one from the Alexandria database"}, "values": {"mean_charges_e": {"La": 1.24, "Ni": -0.88, "Ga": -0.73}, "mean_basin_volumes_Å3": {"La": 22.1, "Ni": 18.6, "Ga": 24.4}}, "ground_state": {"method": "r²SCAN", "program": "our DFT code", "energy_above_hull_meV_per_atom": 64, "magnetic_order": "none"}, "notes_on_the_results": {"notes": ["The remaining notes are on the crystal's structure and ground state.", "Another structure of this formula, one from Alexandria in space group C2/c, lies 51 meV per atom below the crystal."]}, "run_times": {"this_property": ["Our DFT code, r²SCAN single point with Bader charges (10 atoms, 400 k-points): 37 s on 4 vCPUs (Intel Xeon)."]}}